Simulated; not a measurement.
{"step": "Ru(CH3NC(CH2)NCH3)* → Ru* + CH3NC(CH2)NCH3*", "face": "Ru(10-11)", "about": "Part of a network of reactions for the thermal atomic layer deposition of Ru on itself. The slab was cut from the crystal at rev-vdW-DF2's lattice (a = 2.711, c = 4.276 Å), and is 6.5 Å thick, with its lowest 50% of atoms held. In rev-vdW-DF2 its surface energy is 10% above that of the lowest face that was tried, (0001). In rev-vdW-DF2's tests of this slab with Cl, CO and an adatom, a finer k-mesh than the energies' moved an energy of adsorption by up to 0.02 eV (1.0%), a wider cell (where the site was the same) by 0.008 eV (0.4%), and more held layers by 0.09 eV (4.8%), where the percentages are of those energies' mean size.", "method": "Plane-wave PAW DFT in our DFT code. rev-vdW-DF2 made the structures and vibrations, from starts that learned potentials proposed, and r²SCAN+rVV10, optB88-vdW and RPBE are single points on those structures. optB88-vdW is close kin to rev-vdW-DF2, so their agreement shows little, and RPBE has no dispersion, so it binds large fragments too weakly. A star marks what is adsorbed. Each fragment is alone in its cell on a clean face, where a film that grows is crowded and rough. Energies are electronic, with no zero-point energy unless they say so. The slab is Ru56, with its lowest 28 atoms held, in a cell of 0.93 nm² by 22.5 Å, with a dipole correction. Its k-mesh is 2×2 shifted for structures and 3×3 for energies, which are extrapolated from a Gaussian smearing of 0.2 eV. Each energy had a search for lower electronic states. rev-vdW-DF2's also tested for a magnet, and the other methods have spin only where it found one. Wavenumbers are with the slab held still, so by the reduced mass the stretch of a bond to one of its atoms is too low, by up to about half where that atom is much the lighter. Reactants and products are each at their lowest found, and apart, from runs that aren't among those timed here. Atoms count as bonded within 1.22 times the sum of their covalent radii plus 0.1 Å, and hollows of different stacking aren't told apart.", "search": "The learned potential PET-MAD began 32 scans, and refined the lowest, which it also tried at 24 other places. Another learned potential climbed from 32 copies of the lowest tops. DFT tried 3 of the lowest paths, and a lower one may exist. Moves between sites and conformers are taken to be faster than the step. One calculator jumped between all these structures, which is the likely cause of any warning on its trajectory's energy.", "known_errors": ["Against 15 barriers of small molecules on Ru, Rh, Ir and NiAl, derived from measurements (three are those of functionals that match molecular beams, one of them RPBE), the mean absolute error was 0.41 eV (46% of the mean size) in rev-vdW-DF2, 0.50 (55%) in r²SCAN+rVV10, 0.35 (39%) in optB88-vdW and 0.16 (18%) in RPBE. On average rev-vdW-DF2 put the 7 from the gas 0.56 eV (77%) too low, the 5 splittings on the surface 0.29 eV (31%) too low and the 3 recombinations 0.28 eV (22%) too high. In rev-vdW-DF2, 29 differences between them of over 0.2 eV (0.87 on average) were 58% off, and 86% had the right sign. So rev-vdW-DF2 missed our pass mark (0.2 eV and 25%, with differences under 50% off and 85% right in sign). RPBE met it. Trends between faces are barely tested. No measured case had a halogen, a precursor or a large ligand, or was on Mo or a silicide.", "In all 26 whole reactions that were checked against tabulated enthalpies (of metal halides, carbonyls and RuO₄), all four methods put the way from the gaseous precursor to the film too far uphill, by a mean 1.6 to 1.9 eV a molecule (47% to 57% of the mean size). Their spread doesn't show this error, and how it's shared among the steps is unknown.", "A random 162 steps were searched again on PET-MAD alone, about three times as hard and from another seed. In rev-vdW-DF2 its top was over 0.1 eV lower (about 14% of a typical barrier) in 24, and that much higher in 11. Only 10 of the lower ones were converged saddles that lead to the products, and those were at most 0.5 eV lower.", "As a test of the program alone, VASP made r²SCAN+rVV10 single points on the same structures for 1099 steps of smaller fragments without spin. Its barriers differed from our DFT code's by a mean 0.004 eV (0.6% of their mean size), and by at most 0.03."], "outcome": "The top is a saddle that was converged on DFT's forces, with a negative curvature along its mode. DFT relaxations from its two sides gave the structures before and after it. Those could stop at 0.05 eV/Å, so either may be a shelf and no true minimum.", "top_above_the_reactants_eV": {"rev-vdW-DF2": 0.76, "r²SCAN+rVV10": 0.8, "optB88-vdW": 0.8, "RPBE": 0.89, "range": "0.13 eV, 16% of their mean size (0.04 eV without RPBE)"}, "reaction_energy_eV": {"rev-vdW-DF2": -0.17, "r²SCAN+rVV10": -0.16, "optB88-vdW": -0.11, "RPBE": -0.09, "range": "0.08 eV, 60% of their mean size (0.06 eV without RPBE)", "signs": "agree"}, "rates": {"about": "By transition-state theory, at kT/h over the highest in free energy of the top and the two sides, with no tunnelling, diffusion or count of equivalent paths. Where two fragments meet, a constant is per site, and is to be multiplied by both coverages. The adsorbate's atoms vibrate harmonically on a rigid slab, with imaginary modes and those under 50 cm⁻¹ raised to that, which understates the entropy of what is loosely bound.", "°C": [200, 300, 400], "forward": {"rev-vdW-DF2_zero_point_change_to_the_top_eV": -0.04, "rev-vdW-DF2_prefactor_over_the_top_at_300_°C_per_s": "9.9e+12", "log10_rate_constant_per_s": {"rev-vdW-DF2": [5.3, 6.7, 7.6], "r²SCAN+rVV10": [4.8, 6.3, 7.3], "optB88-vdW": [4.8, 6.3, 7.3], "RPBE": [3.9, 5.5, 6.6], "range": [1.4, 1.2, 1.0], "range_without_RPBE": [0.5, 0.4, 0.3]}}, "backward": {"rev-vdW-DF2_zero_point_change_to_the_top_eV": -0.03, "rev-vdW-DF2_prefactor_over_the_top_at_300_°C_per_s": "1.0e+13", "log10_rate_constant_per_s": {"rev-vdW-DF2": [3.4, 5.1, 6.3], "r²SCAN+rVV10": [3.0, 4.8, 6.1], "optB88-vdW": [3.6, 5.3, 6.5], "RPBE": [2.8, 4.6, 5.9], "range": [0.8, 0.7, 0.6], "range_without_RPBE": [0.6, 0.5, 0.4]}}}, "in_rev-vdW-DF2": {"apart": {"Ru(CH3NC(CH2)NCH3)*": "Ru to 4 Ru; C to 1 Ru (×2); N to 2 Ru", "Ru*": "Ru to 4 Ru", "CH3NC(CH2)NCH3*": "C to 1 Ru (×2); N to 2 Ru (×2)"}, "along_the_path": {"before": {"eV_against_the_top_on_the_structures_mesh": -0.63, "parting_Ru1–N11_Å": 2.13, "bonded": "Ru to 4 Ru; C to 1 Ru (×2); N to 2 Ru; N to 1 Ru"}, "top": {"eV_against_the_top_on_the_structures_mesh": 0.0, "parting_Ru1–N11_Å": 2.61, "bonded": "Ru to 4 Ru; C to 1 Ru (×2); N to 2 Ru; N to 1 Ru"}, "after": {"eV_against_the_top_on_the_structures_mesh": -0.23, "parting_Ru1–N11_Å": 3.07, "bonded": "Ru to 4 Ru; C to 1 Ru (×2); N to 2 Ru (×2)"}}, "at_the_top": {"bonds_to_the_slab_Å": {"Ru1–Ru(s)": [2.41, 2.43, 2.56, 2.61], "C2–Ru(s)": [2.21], "C5–Ru(s)": [2.16], "N6–Ru(s)": [2.07, 2.14], "N11–Ru(s)": [2.06]}, "own_bonds_Å": {"C2–C5": 1.43, "C5–N6": 1.46, "N6–C7": 1.48, "C5–N11": 1.42, "N11–C12": 1.47}, "bader_charge_e": -0.8, "bader_charges_e": {"Ru1": 0.03, "C2": -0.14, "C5": 0.54, "N6": -0.96, "C7": 0.31, "N11": -1.02, "C12": 0.32}, "work_function_eV": {"clean": 5.2, "with_it": 3.9}, "d_band_centre_of_the_bonded_atoms_when_clean_eV": -1.38, "largest_move_of_a_slab_atom_Å": 0.18, "wavenumbers_cm-1": "251i 78 96 118 132 140 163 199 201 204 242 281 320 339 378 542 554 651 712 770 864 878 994 1038 1060 1077 1116 1125 1163 1263 1379 1383 1400 1408 1418 1422 1426 2825 2886 2928 2955 2978 3006 3022 3092", "structure_Å": "Ru1 0.00 0.00 1.52; C2 1.08 4.62 2.00; H3 2.07 4.67 2.46; H4 0.39 5.40 2.30; C5 0.57 3.32 1.65; N6 -0.86 3.09 1.58; C7 -1.54 3.10 2.89; H8 -2.62 2.96 2.74; H9 -1.16 2.28 3.53; H10 -1.36 4.06 3.41; N11 1.42 2.19 1.67; C12 2.09 1.78 2.91; H13 1.37 1.35 3.64; H14 2.85 1.01 2.68; H15 2.60 2.63 3.39; Ru(s) 1.18 1.51 -0.26; Ru(s) 1.13 -1.22 -0.24; Ru(s) -1.45 1.60 0.15; Ru(s) -1.50 -1.24 0.10; Ru(s) 1.13 4.31 -0.19; Ru(s) -1.55 4.31 0.05"}}, "run_times": ["a search for a fragment's poses with the learned potential PET-MAD (71 atoms): 706 s on 16 vCPUs (Intel Xeon).", "a search for a step's saddles with the learned potential PET-MAD (71 atoms): 820 s on 16 vCPUs (AMD EPYC).", "rev-vdW-DF2 search for a saddle and its ends in our DFT code, with the learned potential PET-MAD choosing the steps (71 atoms): 705 s on 16 vCPUs (AMD EPYC).", "rev-vdW-DF2 relaxation of a slab in our DFT code (56 atoms): 27 s on 16 vCPUs (AMD EPYC).", "rev-vdW-DF2 single point on a slab in our DFT code, with a search for lower electronic states, 3 runs (56 to 71 atoms): 19 to 340 s each on 16 vCPUs (AMD EPYC).", "r²SCAN+rVV10 single point on a slab in our DFT code, with a search for lower electronic states, 2 runs (56 to 71 atoms): 134 to 253 s each on 16 vCPUs (AMD EPYC, Intel Xeon).", "optB88-vdW single point on a slab in our DFT code, with a search for lower electronic states, 2 runs (56 to 71 atoms): 45 to 79 s each on 16 vCPUs (AMD EPYC, Intel Xeon).", "RPBE single point on a slab in our DFT code, with a search for lower electronic states, 2 runs (56 to 71 atoms): 43 to 65 s each on 16 vCPUs (Intel Xeon).", "searches for saddles and their ends with a learned potential, and not DFT (71 atoms): 35 s on one shared H100.", "rev-vdW-DF2 force constants of an adsorbate by finite differences in our DFT code, 3 runs (71 atoms): 269 to 1,997 s each on 16 vCPUs (AMD EPYC, Intel Xeon)."]}